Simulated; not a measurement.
{"formula": "Mg3Pt4In", "space_group": "I4/mmm", "property": "plasma frequency and Fermi velocity", "method": {"name": "r²SCAN", "program": "The DFT code and BoltzTraP2 26.3.1", "known_error": "In our tests on 28 metals, its plasma frequencies missed the measured ones by 13% in the median and were mostly too high, most of all in the magnets Fe and FeSn, at 1.7 and 2.6 times the measured."}, "notes": ["BoltzTraP2 interpolated the bands from 1066 irreducible k-points. The sums over the Fermi surface are at 300 K, without spin–orbit coupling. The plasma frequency is Drude's, unscreened. All electrons are taken to have one mean free path λ, which isn't calculated. Correlations that make electrons heavier are left out."], "structure": {"cell": {"a": 4.193, "c": 14.54}, "sites": [["Mg", "2a", 0, 0, 0], ["Mg", "4e", 0, 0, 0.2491], ["Pt", "8g", 0, 0.5, 0.1275], ["In", "2b", 0, 0, 0.5]], "relaxed_in": "r²SCAN", "starting_structure": "a calculated one from the Alexandria database"}, "values": {"plasma_frequency_eV": 6.67, "rms_fermi_velocity_1e5_m_per_s": 11.9, "resistivity_times_mean_free_path_1e-16_ohm_m2": 13.6, "lowest_plasma_frequency_eV": 5.87, "highest_plasma_frequency_eV": 8.04, "resistivity_times_mean_free_path_along_best_axis_1e-16_ohm_m2": 9.38, "resistivity_times_mean_free_path_along_worst_axis_1e-16_ohm_m2": 17.5}, "ground_state": {"method": "r²SCAN", "program": "dft", "energy_above_hull_meV_per_atom": 3, "magnetic_order": "none"}, "notes_on_the_results": {"notes": ["The plasma frequency is 5.87 eV in the ab plane and 8.04 along c, with a root mean square of 6.67. On their own k-mesh, these sums have 0.19 states per eV and atom at the Fermi level.", "The resistivity times λ is 17.5 × 10⁻¹⁶ Ω m² in the ab plane and 9.38 along c, with a harmonic mean of 13.6."]}, "run_times": {"this_property": ["r²SCAN single point with band energies, 2 runs (8 atoms, 400 k-points): 15 s (bands at 65 k-points) and 19 s (bands at 161 k-points) on 4 vCPUs (AMD EPYC).", "r²SCAN single point with band energies, 5 runs (8 atoms, 400 k-points): from 11 s (bands at 320 k-points) to 17 s (bands at 1,066 k-points) on 16 vCPUs (AMD EPYC), summing to 66 s.", "BoltzTraP2, band interpolation and Boltzmann transport, 4 runs (8 atoms, 5 bands): from 10 s (65 irreducible k-points) to 23 s (1,066 irreducible k-points) on 4 vCPUs (AMD EPYC), summing to 56 s.", "Together these used 24 vCPU-minutes."]}}